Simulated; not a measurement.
{"formula": "C19H14BrNO5", "space_group": "P2_1", "property": "Bader charges", "method": {"name": "r²SCAN+rVV10, with Bader's analysis of the density", "program": "our DFT code", "known_error": "In our tests on over 100 crystals, our DFT code's and VASP's mean charges of an element differed by 0.01 e in the median, and by about 0.3 e at most, in perchlorates, where our DFT code's match a calculation with all the electrons."}, "notes": ["Sites are numbered by element in the order of the structure's list, and are given only where an element's atoms differ by 0.05 e or more.", "A Bader charge is not an oxidation state: in a salt it's usually smaller, and in an alloy it also counts how the atoms share the space.", "Our own script averages the atoms' charges, and gives any maximum of the density on a bond between two like atoms of a non-metal or metalloid to those atoms.", "The remaining notes are on the crystal's structure and ground state.", "In a crystal of molecules, the gap in r²SCAN+rVV10 was typically 35 to 45% narrower than by G₀W₀ in our tests."], "values": {"mean_charges_e": {"C": 0.16, "H": 0.08, "O": -0.91, "N": 0.46, "Br": -0.09}, "charges_of_unlike_sites_e": {"C1": -0.05, "C2": 0.03, "C3": -0.05, "C4": 0.0, "C5": -0.03, "C6": 1.01, "C7": 1.62, "C8": 0.0, "C9": -0.03, "C10": -0.04, "C11": -0.04, "C12": 0.44, "C13": 0.02, "C14": 0.05, "C15": 0.01, "C16": 0.23, "C17": 0.03, "C18": 0.01, "C19": -0.11, "H1": 0.09, "H2": 0.05, "H3": 0.03, "H4": 0.05, "H5": 0.06, "H6": 0.07, "H7": 0.09, "H8": 0.06, "H9": 0.08, "H10": 0.09, "H11": 0.1, "H12": 0.08, "H13": 0.11, "H14": 0.11, "O1": -1.21, "O2": -1.17, "O3": -1.18, "O4": -0.48, "O5": -0.51}, "mean_basin_volumes_Å3": {"C": 9.4, "H": 6.3, "O": 16.2, "N": 6.1, "Br": 38.2}}, "structure": {"cell": {"a": 12.333, "b": 5.905, "c": 12.015, "beta": 111.28}, "sites": [["C", "2a", 0.0179, -0.0171, 0.1658], ["C", "2a", 0.0577, 0.3195, 0.3025], ["C", "2a", 0.0534, 0.8257, 0.0983], ["C", "2a", 0.073, 0.8444, 0.7336], ["C", "2a", 0.0904, 0.1654, 0.2213], ["C", "2a", 0.0969, 0.4504, 0.8251], ["C", "2a", 0.1009, 0.5, 0.6267], ["C", "2a", 0.137, 0.6149, 0.748], ["C", "2a", 0.1588, 0.8518, 0.0838], ["C", "2a", 0.1944, 0.1944, 0.2016], ["C", "2a", 0.2281, 0.0402, 0.1331], ["C", "2a", 0.2357, 0.7389, 0.5828], ["C", "2a", 0.2535, 0.8548, 0.4906], ["C", "2a", 0.2701, 0.6616, 0.7978], ["C", "2a", 0.2997, 0.7836, 0.7022], ["C", "2a", 0.3509, 0.4581, 0.8382], ["C", "2a", 0.3414, 1.0155, 0.5179], ["C", "2a", 0.3901, 0.9399, 0.729], ["C", "2a", 0.4102, 0.0518, 0.6368], ["H", "2a", -0.0037, 0.6849, 0.0579], ["H", "2a", 0.0953, 0.2533, 0.3939], ["H", "2a", 0.0965, 0.4865, 0.305], ["H", "2a", 0.0922, 0.951, 0.669], ["H", "2a", 0.1083, 0.9307, 0.8199], ["H", "2a", 0.1879, 0.7279, 0.0341], ["H", "2a", 0.1985, 0.82, 0.399], ["H", "2a", 0.2488, 0.3404, 0.2397], ["H", "2a", 0.2889, 0.7752, 0.8745], ["H", "2a", 0.3082, 0.0672, 0.1171], ["H", "2a", 0.3206, 0.3076, 0.7837], ["H", "2a", 0.3568, 0.109, 0.4477], ["H", "2a", 0.4374, 0.5019, 0.8394], ["H", "2a", 0.4436, 0.9744, 0.8211], ["O", "2a", 0.0289, 0.3523, 0.5935], ["O", "2a", 0.1523, 0.5708, 0.5508], ["O", "2a", 0.1599, 0.2934, 0.8753], ["O", "2a", 0.3604, 0.5167, 0.0354], ["O", "2a", 0.4164, 0.1941, 0.991], ["N", "2a", 0.3754, 0.3843, 0.9647], ["Br", "2a", 0.465, 0.7615, 0.3253]], "relaxed_in": "r²SCAN+rVV10", "starting_structure": "a measured one from the Crystallography Open Database"}, "ground_state": {"method": "r²SCAN+rVV10", "program": "our DFT code", "energy_above_hull_meV_per_atom": 335, "magnetic_order": "none"}, "notes_on_the_results": {"notes": ["The basins leave out 4% of the cell, where the density is under 0.001 electrons per bohr³."]}, "run_times": {"this_property": ["Our DFT code, r²SCAN+rVV10 single point with Bader charges (80 atoms, 48 k-points): 46 s on 16 vCPUs (AMD EPYC)."]}}